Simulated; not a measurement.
{"formula": "Sr4NiFe3O12", "space_group": "Im-3m", "property": "orbital make-up of the electronic states", "method": {"name": "r²SCAN+U (U = 2.4 eV on Ni and 2.5 eV on Fe), with Löwdin's projections of the states", "program": "our DFT code", "known_error": "In our tests on eleven compounds of Cr to Ni, VASP's U, which acts on other orbitals than our DFT code's, gave the d states 1 to 9 points more of the valence edge, in one made the lowest empty state another band's, and moved the d states' centre up by up to 0.4 eV and the anion's p down by up to 0.6 in the five where those were compared, while another choice of orbitals often changes a share by 10 to 60% of itself."}, "notes": ["Our DFT code projects the states on free atoms' orbitals, made orthogonal by Löwdin's method, and our own script averages over energy, so counts and shares are approximate.", "A shell's centre is the mean energy of the middle 80% of its filled states, over all its element's atoms, and its marks are the means around their 10% and 90% points. Its count includes its share of the bonds, so a formally empty shell has one too.", "What a shell has below the lowest energy that is counted, as in the 2s bands of N, O and F, is left out, so its count can be short.", "Energies are from the Fermi level, and states are counted down to −12 eV. A shell may have gaps between its marks, so its centre is a mean and needn't be a level. Weight in a distant band can pull a mark far out, and the centre too.", "The U lowers the filled states of the shell that it acts on and raises the empty ones, so these figures depend on its size.", "Densities of states are of both spins, and are converged to about 5%, except beside narrow peaks and in dips. Those at the Fermi level are averaged over about 0.1 eV, so beside a steep edge they take in its tail.", "The rest of the states lies in shells that aren't named, such as most elements' outer s, or in no orbital, as between the atoms. Most metals' empty p shells aren't projected on, so their neighbours' counts and shares take in part of that weight.", "The empty d shell of Sr is projected on for the shares, and not for the counts.", "The d shell of Sr is wide enough to take in part of the neighbours' states, so its weight at the Fermi level can be too high.", "The remaining notes are on the crystal's structure and ground state.", "r²SCAN+U can choose the wrong magnetic order, or give one to a crystal that really has none."], "caution": "The crystal's structure or ground state is in some doubt; see the notes after the results.", "values": {"filled_shells": {"Ni 3d": {"electrons_per_atom": 8.0, "centre_eV": -3.59, "lower_mark_eV": -5.3, "upper_mark_eV": -1.0}, "Fe 3d": {"electrons_per_atom": 5.6, "centre_eV": -5.78, "lower_mark_eV": -7.1, "upper_mark_eV": -2.1}, "O 2p": {"electrons_per_atom": 5.1, "centre_eV": -2.39, "lower_mark_eV": -5.4, "upper_mark_eV": -0.6}}, "states_at_the_fermi_level_per_eV_per_atom": 0.22, "mean_states_per_eV_per_atom_in_ranges_from_the_fermi_level": {"−1.5 to 0 eV": 0.9, "−0.3 to 0 eV": 0.38, "0 to 0.3 eV": 0.13, "0 to 1.5 eV": 0.1}, "shares_at_the_fermi_level_percent": {"O 2p": 87, "Fe 3d": 6, "Ni 3d": 4, "Sr 4d": 1, "the rest": 3}, "states_at_the_fermi_level_per_eV_per_atom_of_its_element": {"Sr 4d": 0.01, "Ni 3d": 0.16, "Fe 3d": 0.088, "O 2p": 0.32}}, "structure": {"cell": {"a": 7.667}, "sites": [["Sr", "8c", 0.25, 0.25, 0.25], ["Ni", "2a", 0, 0, 0], ["Fe", "6b", 0, 0.5, 0.5], ["O", "12d", 0.25, 0, 0.5], ["O", "12e", 0.2556, 0, 0]], "relaxed_in": "r²SCAN+U (U = 2.4 eV on Ni and 2.5 eV on Fe)", "starting_structure": "a calculated one from the Alexandria database"}, "ground_state": {"method": "r²SCAN+U", "program": "our DFT code", "energy_above_hull_meV_per_atom": 23, "magnetic_order": "ferromagnetic"}, "notes_on_the_results": {"notes": ["Within 1.5 eV of the Fermi level the density of states, per eV and atom and averaged over about 0.1 eV, is highest (1.30) at −1.30 eV. It stays above half of that from −2.18 to −0.43 eV, which reaches beyond those 1.5 eV. Within 1.5 eV of the Fermi level it is lowest (0.073) at +0.70 eV.", "The remaining notes are on the crystal's structure and ground state.", "The electrons with a U may settle in several states, and this is the lowest that a search found in this cell.", "The crystal comes out as a metal with its U, which suits insulators: a U favours moments, and an order of charges or orbitals that would open a gap can be missed."]}, "run_times": {"this_property": ["Our DFT code, r²SCAN+U single point with density of states, 4 runs (20 atoms, 12×12×12 k-mesh for the density of states, spin-polarised): from 25 s (7×7×7 k-mesh) to 50 s (10×10×10 k-mesh) on 16 vCPUs, summing to 2.9 min.", "Of these, the runs added for the analysis of the shells (methods run: r²SCAN+U) used 20 vCPU-minutes.", "Of these, the runs added for the analysis of the Fermi level (methods run: r²SCAN+U) used 26 vCPU-minutes.", "A calculation may also rest on runs that weren't added for it."]}}